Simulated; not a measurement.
{"property": "core-level binding energies and their shifts (XPS)", "surface": "Si₀.₅Ge₀.₅(100)-(2×1), with one H on each dimer atom", "species": "SF6 (sulfur hexafluoride), after a reaction on the surface. It is split into F4S (with no bond to the surface) and 2 × F (bonded to the surface's Si). Within the adsorbate 2 S–F bonds opened. Within the slab 1 Ge–Si and 1 Si–H bonds opened and 1 Ge–H bond formed.", "structure_from": "r²SCAN+rVV10 in our DFT code relaxed it, after a search with a learned potential. That search was for the whole adsorbate and met this product on the way, so other products may lie lower, and the barrier to it wasn't calculated. In that functional it lies at -3.61 eV from the clean slab and the free adsorbate.", "series": ["Core levels of the products of the adsorption of fluorinating gases on Si₀.₅Ge₀.₅(100)-(2×1), with one H on each dimer atom, changing the gas", "Core levels of the products of the adsorption of compounds of S on Si₀.₅Ge₀.₅(100)-(2×1), with one H on each dimer atom, changing the ligands", "Core levels of the products of the adsorption of the compounds MF6 on Si₀.₅Ge₀.₅(100)-(2×1), with one H on each dimer atom, changing the central atom M", "Core levels of the products of the adsorption of SF6 on Si₀.₅Ge₀.₅(100), changing how the surface is ended"], "slab": "The slab was cut from the bulk crystal, with 7 atomic layers and an H-capped back. The lowest 2 layers and their H are held. Here its cell has 28 Si, 28 Ge, 24 H, S and 6 F in all, on 1.22 nm², which makes 0.82 of the added species per nm². The alloy is one random arrangement, with each layer half Ge and every dimer Si–Ge, whereas Ge gathers at a real face.", "definition": "A binding energy is the energy that takes one electron out of that atom's core shell, with the other electrons relaxed and the nuclei held, as in the main line of an X-ray photoelectron spectrum (XPS). It counts from the clean face's vacuum level, with the substrate's own lines held where they are on the clean face, as spectra are aligned in practice. A measured spectrum counts from the sample's Fermi level, and so lies several eV lower, so it's the distances between the lines here, the substrate's included, that compare with one. A shift is this line less the other, so that a positive one is a higher binding energy. Its initial-state part is the change in the depth of the shell's Kohn–Sham level without a hole, and its final-state part is the rest, which is negative where the hole is better screened. Satellites, multiplets and vibrations are left out.", "method": "Plane-wave PAW DFT in VASP 6.6.1, in r²SCAN, HSE06 and PBEsol, all on that one structure, with a cutoff of 450 eV, real-space projectors, Gaussian smearing of 0.05 eV, a shifted 2×2 mesh, and the Coulomb kernel cut off across the vacuum. The PAW files are Si_GW, Ge_d, H, S_GW and F. Each energy is the difference of two self-consistent total energies, with and without the hole (ΔSCF). The hole is spherical and has no spin, and the rest of the core is frozen. The runs have no spin. The electron leaves the slab. Our own classical correction turns the thin slab, with a hole in every cell, into a thick solid with one hole. It treats the hole as a charge in a layered dielectric (after Komsa and Pasquarello, Phys. Rev. Lett. 110, 095505, 2013), whose permittivity is the slab's own answer to a field in r²SCAN. With a hole the bands' fillings are held, with few or no empty bands, so VASP's warnings of too few bands and of their order are expected. The energy is minimised until a step gains under 3 meV, or for at most 16 steps (twice, if those still gain over 30), in PBEsol from the ground state's orbitals, and then in each other functional from the last one's. That aims at the state which grows out of the ground state, though where the hole pulls an empty level down, electrons can drift into it. Ge's 3d shell is in the valence, so a hole in its 3p shell stands in for one in 3d. HSE06 took one point of that mesh, plus r²SCAN's change from there to the whole mesh. Charges are Bader's, from critic2, and count the hole's own. They're only a rough guide to a shift, since a hole makes its atom's basin swell, and the border between two atoms of one element moves easily. So a species' gain of Bader electrons overstates what the hole draws from the slab, most of all where its atom is bonded to the surface. A bond here is a distance within about 0.4 Å of the sum of two covalent radii.", "scale": "The calculation gives only differences, so each functional is made to match one measured line of each element, which no shift depends on: F 1s at 694.31 eV in HF gas (as given by Beach, 1985); S 2p3/2 at 170.2 eV in H2S gas (as given by Jolly, 1980); Si 2p3/2 at 107.1 eV in SiH4 gas (our estimate from the 107.3 eV that Ozaki et al., 2016 give for Si 2p, which we take for the doublet's centre); Ge 3d5/2 at 36.85 eV in GeH4 gas (our estimate from the unresolved doublet's 36.9 eV in Perry and Jolly, 1973, on a later calibration).", "known_errors": "Our lab check was on bare and ended faces of Si, Ge, diamond and SiC, small organic molecules on Si and Ge, and bare III–V faces. r²SCAN missed 31 measured shifts between two lines of one element in one sample by 0.12 eV on average, or 25% of their mean size (HSE06 by 0.12 eV and PBEsol by 0.14 eV), and by 0.6 at most, and had the right sign in 24 of the 25 of 0.2 eV or more. It missed 6 distances between lines of unlike elements by 0.17 eV on average, or 0.06% (HSE06 by 0.16 eV and PBEsol by 0.24 eV), and by 0.3 at most. In a change of those from one species or surface to another it missed by 0.23 eV, or 25% of the changes' mean size. That met our own marks. It had no case like this one, with such a species on this sort of substrate, so these values' errors may be larger. On the molecules by which we chose the PAW files, r²SCAN's shifts differed on average from those of all-electron PySCF, whose whole core relaxes, by 0.03 eV for F (3%; 8 molecules; 0.01 eV in the final-state part alone), 0.29 eV for S (6%; 6 molecules; 0.05 eV in the final-state part alone), 0.18 eV for Si (7%; 6 molecules; 0.11 eV in the final-state part alone) and 0.04 eV for Ge (1%; 5 molecules; 0.10 eV in the final-state part alone). In tests on a few insulators and semiconductors, a line moved by 0.03 eV on average and 0.16 at most with the holes twice as far apart, at the same coverage (21 holes, in PBEsol); by 0.03 eV on average and 0.10 at most with a thicker slab (9 holes, in PBEsol); by 0.01 eV on average and 0.08 at most with a finer k-mesh (15 holes, in PBEsol); by 0.03 eV on average and 0.13 at most with a cutoff of 600 eV and exact projectors (9 holes, in r²SCAN). Between our thin slabs of one compound, the distance of the substrate's own lines from each other varies by up to about 0.4 eV (0.7 in SrTiO₃). No shift of a surface species from a free molecule was checked against measurements, and such a one also has the error of the face's vacuum level. The lines are for this coverage, and include the field of the species in the other cells. In three PBEsol tests outside metals, a quarter of the coverage moved a line by 0.14 to 0.37 eV, or 14 to 27% of the species' change to the vacuum level. A line also depends on its structure: bonds 0.02 Å shorter moved one molecule's Hf 4f by 0.22 eV.", "substrate": {"about": "Its own lines are of a hole on one atom near the clean slab's middle, which is only 4 Å under its outermost atoms, moved by their initial-state shifts to the mean of that element's atoms there.", "binding_energy_eV": {"Si 2p3/2": {"r²SCAN": 103.95, "HSE06": 104.0, "PBEsol": 104.08}, "Ge 3d5/2": {"r²SCAN": 33.63, "HSE06": 33.68, "PBEsol": 33.69}}, "standard_deviation_of_those_atoms'_levels_in_r²SCAN_eV": {"Si": 0.18, "Ge": 0.12}, "electronic_permittivity_in_the_slab's_middle_in_r²SCAN": 12.4, "change_of_the_vacuum_level_from_the_clean_face's_in_r²SCAN_eV": 0.29}, "lines": [{"line": "F 1s", "atom": "F1", "which_is": "F, bonded to Si of the surface", "atoms_like_it_with_itself": 2, "bond_lengths_ang": {"surface Si": [1.61]}, "height_over_the_clean_face's_outermost_heavy_atom_ang": 0.5, "binding_energy_eV": {"r²SCAN": 690.6, "HSE06": 690.49, "PBEsol": 690.49}, "shifts": [{"from": "free SF6's F bonded to S", "eV": {"r²SCAN": -4.28, "HSE06": -4.4, "PBEsol": -4.3}, "initial-state_part_in_r²SCAN_eV": -1.76, "final-state_part_in_r²SCAN_eV": -2.52}], "in_r²SCAN": {"bader_charge_without_and_with_the_hole_e": [-0.87, -0.07], "species'_gain_of_bader_electrons_with_the_hole": 0.17, "correction_for_the_hole's_images_already_included_eV": 2.42}}, {"line": "S 2p3/2", "atom": "S2", "which_is": "S in F4S (which has no bond to the surface), bonded to 4 F", "atoms_like_it_with_itself": 1, "bond_lengths_ang": {"F": [1.56, 1.56, 1.66, 1.69]}, "height_over_the_clean_face's_outermost_heavy_atom_ang": 3.1, "doubt": "Its energy was slow to settle, probably as electrons drifted into a level that the hole pulls down. So every functional's value may include some or all of that transfer, and a measured line may be split, or lie higher. The hole draws much of an electron from the slab, although its species has no bond to the surface. That state may be weak in a spectrum, whose main line would then lie higher.", "binding_energy_eV": {"r²SCAN": 173.82, "HSE06": 174.4, "PBEsol": 173.52}, "shifts": [{"from": "free SF6's S bonded to 6 F", "eV": {"r²SCAN": -6.26, "HSE06": -5.99, "PBEsol": -6.06}, "initial-state_part_in_r²SCAN_eV": -3.32, "final-state_part_in_r²SCAN_eV": -2.94}], "in_r²SCAN": {"bader_charge_without_and_with_the_hole_e": [2.62, 1.99], "species'_gain_of_bader_electrons_with_the_hole": 0.68, "correction_for_the_hole's_images_already_included_eV": 2.52}}, {"line": "F 1s", "atom": "F3", "which_is": "F in F4S (which has no bond to the surface), bonded to S", "atoms_like_it_with_itself": 2, "bond_lengths_ang": {"S": [1.69]}, "height_over_the_clean_face's_outermost_heavy_atom_ang": 1.7, "doubt": "Its energy was slow to settle, probably as electrons drifted into a level that the hole pulls down. So every functional's value may include some or all of that transfer, and a measured line may be split, or lie higher. ", "binding_energy_eV": {"r²SCAN": 690.61, "HSE06": 690.55, "PBEsol": 690.55}, "shifts": [{"from": "free SF6's F bonded to S", "eV": {"r²SCAN": -4.27, "HSE06": -4.34, "PBEsol": -4.24}, "initial-state_part_in_r²SCAN_eV": -1.76, "final-state_part_in_r²SCAN_eV": -2.51}], "in_r²SCAN": {"bader_charge_without_and_with_the_hole_e": [-0.67, 0.03], "species'_gain_of_bader_electrons_with_the_hole": 0.13, "range_of_the_like_atoms'_initial-state_shifts_from_this_one_eV": [0.0, 0.18], "correction_for_the_hole's_images_already_included_eV": 2.87}}, {"line": "F 1s", "atom": "F4", "which_is": "F in F4S (which has no bond to the surface), bonded to S", "atoms_like_it_with_itself": 2, "bond_lengths_ang": {"S": [1.56]}, "height_over_the_clean_face's_outermost_heavy_atom_ang": 3.8, "doubt": "Its energy was slow to settle, probably as electrons drifted into a level that the hole pulls down. So every functional's value may include some or all of that transfer, and a measured line may be split, or lie higher. The hole draws much of an electron from the slab, although its species has no bond to the surface. That state may be weak in a spectrum, whose main line would then lie higher.", "binding_energy_eV": {"r²SCAN": 692.7, "HSE06": 692.87, "PBEsol": 692.52}, "shifts": [{"from": "free SF6's F bonded to S", "eV": {"r²SCAN": -2.18, "HSE06": -2.02, "PBEsol": -2.27}, "initial-state_part_in_r²SCAN_eV": 0.28, "final-state_part_in_r²SCAN_eV": -2.46}], "in_r²SCAN": {"bader_charge_without_and_with_the_hole_e": [-0.66, 0.03], "species'_gain_of_bader_electrons_with_the_hole": 0.41, "correction_for_the_hole's_images_already_included_eV": 2.9}}, {"line": "Si 2p3/2", "atom": "Si5", "which_is": "surface Si bonded to Si and Ge, and to 2 F of the species", "atoms_like_it_with_itself": 1, "bond_lengths_ang": {"Si": [2.34], "Ge": [2.38], "species F": [1.6, 1.61]}, "height_over_the_clean_face's_outermost_heavy_atom_ang": 0.0, "binding_energy_eV": {"r²SCAN": 106.22, "HSE06": 106.29, "PBEsol": 106.1}, "shifts": [{"from": "the substrate's own line", "eV": {"r²SCAN": 2.26, "HSE06": 2.28, "PBEsol": 2.02}, "initial-state_part_in_r²SCAN_eV": 1.38, "final-state_part_in_r²SCAN_eV": 0.88}], "in_r²SCAN": {"bader_charge_without_and_with_the_hole_e": [1.58, 1.12], "correction_for_the_hole's_images_already_included_eV": 2.32}}, {"line": "Ge 3d5/2", "atom": "Ge6", "which_is": "surface Ge bonded to 2 H and 2 Ge", "atoms_like_it_with_itself": 1, "bond_lengths_ang": {"H": [1.53, 1.54], "Ge": [2.43, 2.43]}, "height_over_the_clean_face's_outermost_heavy_atom_ang": 0.1, "binding_energy_eV": {"r²SCAN": 34.02, "HSE06": 34.06, "PBEsol": 34.02}, "shifts": [{"from": "the substrate's own line", "eV": {"r²SCAN": 0.39, "HSE06": 0.37, "PBEsol": 0.33}, "initial-state_part_in_r²SCAN_eV": -0.02, "final-state_part_in_r²SCAN_eV": 0.41}], "in_r²SCAN": {"bader_charge_without_and_with_the_hole_e": [0.6, 0.4], "correction_for_the_hole's_images_already_included_eV": 2.33}}], "agreement_of_the_functionals": {"shifts_whose_sign_they_agree_on": 6, "shifts_whose_sign_they_disagree_on": 0, "their_mean_span": "0.18 eV, or 5% of the shifts' mean size"}, "clean_face's_top_atoms'_binding_energies_in_r²SCAN_eV": ["Ge bonded to H, 2 Ge and Si, 0.0 Å deep: 33.85", "Si bonded to H and 3 Ge, 0.0 Å deep: 104.17", "Ge bonded to H, 2 Si and Ge, 0.0 Å deep: 33.84", "Ge bonded to H and 3 Si, 0.0 Å deep: 33.86", "Si bonded to H, Si and 2 Ge, 0.1 Å deep: 104.14", "Si bonded to H, 2 Si and Ge, 0.1 Å deep: 104.13", "Ge bonded to Si and 3 Ge, 1.2 Å deep: 33.63", "Si bonded to Si and 3 Ge, 1.3 Å deep: 103.95"], "structure": {"about": "In Å, with z along the outward normal. The atoms with lines are numbered, and the rest of the species and the slab's nearest atoms follow.", "cell_ang": [[11.067, 0.0, 0.0], [0.0, 11.067, 0.0], [0.0, 0.0, 24.0]], "atoms": ["F1 0.00 0.00 0.00", "S2 -1.43 -0.72 2.60", "F3 -1.93 -1.62 1.26", "F4 -1.35 -2.08 3.38", "Si5 1.00 -1.16 -0.51", "Ge6 3.96 -4.20 -0.36", "F 1.59 -1.73 0.86", "F -1.11 0.05 4.03", "F -2.94 -0.36 2.82", "H 3.33 -3.50 0.84", "H 4.98 -5.20 0.18", "Si 2.53 0.03 -1.83", "Ge -0.30 -2.78 -1.68", "Ge 2.39 -5.47 -1.70", "Ge 5.20 -2.66 -1.78", "H -1.85 1.72 0.94", "H 6.35 -1.22 0.91", "H -1.64 -4.38 0.97", "Ge -2.22 2.02 -0.52", "Si -0.39 2.91 -1.80", "Si 1.07 1.47 -3.04"]}, "run_times": ["the ground state of a slab in VASP, in PBEsol and then r²SCAN, with its answer to a field (87 atoms): 844 s on 16 vCPUs (AMD EPYC).", "the ground state of a slab in VASP, in PBEsol and then r²SCAN and then HSE06 (87 atoms): 1,453 s on 16 vCPUs (Intel Xeon).", "a core hole of a slab in VASP, in PBEsol and then r²SCAN, 6 runs (87 atoms): 436 to 711 s each on 16 vCPUs (AMD EPYC).", "a core hole of a slab in VASP, in PBEsol and then r²SCAN and then HSE06, 6 runs (87 atoms): 471 to 1,899 s each on 16 vCPUs (AMD EPYC, Intel Xeon).", "a core hole of a slab in VASP, in r²SCAN (87 atoms): 1,245 s on 16 vCPUs (Intel Xeon).", "a core hole of a slab in VASP, in r²SCAN and then HSE06 (87 atoms): 1,981 s on 16 vCPUs (AMD EPYC)."]}